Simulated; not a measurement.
{"formula": "CsPdPS4", "space_group": "I4/mcm", "property": "electric field gradients and quadrupole couplings", "method": {"name": "r²SCAN+rVV10", "program": "dft", "known_error": "In our tests on 74 crystals, 83 quadrupole couplings of various elements lay typically 10% from the measured ones, and within 25% four times in five, though small ones can be far off."}, "notes": ["The gradients are for atoms at rest. Vzz is the tensor's principal value of largest size. A coupling is the size of eQVzz/h, for the isotope's tabulated quadrupole moment Q (Stone, IAEA, INDC(NDS)-0833, 2021).", "The remaining notes are on the crystal's structure and ground state.", "The gap in r²SCAN+rVV10 is typically 20 to 30% too narrow, by our tests."], "caution": "Some of these results are doubtful; see the notes after them.", "values": {"sites": {"Cs": {"Vzz_1e21_V_per_m2": 7.26, "asymmetry": 0.0, "isotope": "133Cs", "quadrupole_coupling_size_MHz": 0.602, "highest_NQR_line_MHz": 0.129}, "Pd": {"Vzz_1e21_V_per_m2": null}, "P": {"Vzz_1e21_V_per_m2": -1.39, "asymmetry": 0.0}, "S": {"Vzz_1e21_V_per_m2": 15.2, "asymmetry": 0.94, "Vzz_axis": "towards a neighbouring P", "isotope": "33S", "quadrupole_coupling_size_MHz": 25.5, "highest_NQR_line_MHz": 14.5}}}, "structure": {"cell": {"a": 8.481, "c": 12.308}, "sites": [["Cs", "4a", 0, 0, 0.25], ["Pd", "4d", 0, 0.5, 0], ["P", "4b", 0, 0.5, 0.25], ["S", "16l", 0.1297, 0.6297, 0.1415]], "relaxed_in": "r²SCAN+rVV10", "starting_structure": "a calculated one, made by putting other elements into a structure from the Materials Project or the Crystallography Open Database and relaxing it with the learned potential PET-OMat"}, "ground_state": {"method": "r²SCAN+rVV10", "program": "dft", "energy_above_hull_meV_per_atom": 5, "magnetic_order": "none"}, "notes_on_the_results": {"notes": ["In 10²¹ V/m², Vzz comes out as −12.3 (asymmetry 0.03) at Pd. That isn't given as a value, since it's what is left of large parts that cancel, on which our codes have disagreed.", "By Löwdin's projections, S's p orbital along the axis of Vzz holds 1.21 electrons, and the two across it 1.65 each on average. These counts move charge from anions to cations, so they compare only between sites with like neighbours, and to about 0.03 electron. In our tests such counts followed large changes of a gradient, but not always those of about 10%.", "Where the asymmetry is near 1, Vzz's sign and axis say little."]}, "run_times": {"this_property": ["r²SCAN+rVV10 single point with electric field gradients (14 atoms, 5×5×5 k-mesh): 32 s on 4 vCPUs (Intel Xeon).", "r²SCAN+rVV10 single point (14 atoms, 5×5×5 k-mesh): 32 s on 4 vCPUs (Intel Xeon).", "Together these used 4.3 vCPU-minutes."]}}